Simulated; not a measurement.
{"film": "amorphous La₂O₃", "guest": "Pt", "charge": "0", "method": "Plane-wave PAW DFT in our DFT code, at Γ, in fixed periodic cells with one added atom of the guest. Many starts were proposed by a learned potential, and r²SCAN found every structure here, with a cutoff of 330 eV, coarse grids and a held total spin. Energies are single points at those structures, with a free spin and the program's search for lower electronic states, in r²SCAN, r²SCAN+rVV10 and PBEsol at 570 eV, and in HSE06 and DD-PBE0 at 510 eV. (The cutoffs are smooth, and the program's warnings quote their upper ends, 10% higher.) Another method may prefer another site, spin or path than r²SCAN's. DD-PBE0 is PBE0 with 1/ε∞ of exact exchange, here 0.24. A full shell with a wide gap was tested for a magnetic state only in r²SCAN. There is no spin–orbit coupling, and no thermal or zero-point term. A cell's highest filled and lowest empty Kohn–Sham levels are given where they lie at the guest, shifted for its images, which can put them outside the gap.", "cells": "The film is modelled by 6 periodic cells, with no surface, which were chosen from 9 for a low energy and a wide gap. First the learned potential PET-MAD-S 1.6 quenched them from the melt at a median rate of about 400 K/ps, with springs to keep hot anions from pairing. r²SCAN, in an earlier build of our DFT code, then aged each by keeping whichever of over 100 local disturbances lowered it, and r²SCAN+rVV10 relaxed it to zero stress. This record uses 2 of them. Cell 2 is left out, as its film partly crystallised during the searches.", "check_against_measurements": "This film and charge haven't been checked. In the method's main check, which it missed, singly charged ions' barriers in SiO₂ and As₂Se₃ were about a quarter too low. Six looser comparisons were from 56% too low to 31% too high, and four disputed or doubtful measurements were missed by factors of 2 to 9.", "known_errors": "Cells' barriers scatter by a median 21% of their mean. A missed chain leaves a barrier too high, and a missed site too low. Searched twice as hard from another seed, 11 barriers under 2.8 eV moved by a mean of 7% (37% at worst). Higher ones are usually too high: 11 moved by a mean of 12% (39% at worst), mostly downwards. The RPA, at r²SCAN's structures, differed from 113 full shells' barriers by a mean of 4%, and VASP's r²SCAN from 14 barriers by 1%. In cells four times as large, 9 barriers at charge +1 moved by a mean of 1.4%, and 3 other saddles weren't found again. Real films have rarer and deeper traps, and other defects, than a few small cells do.", "film_alone": {"atoms_in_a_cell": {"La": 42, "O": 63}, "density_g_per_cm3": 6.2, "r²SCAN_permittivity_at_Γ_as_a_median_of_three_cells": {"static": 26.45, "optical": 4.24}, "gap_at_Γ_eV": {"r²SCAN": 3.77, "r²SCAN+rVV10": 3.68, "PBEsol": 3.3, "HSE06": 4.79, "DD-PBE0": 5.44}}, "definitions": "A cell's barrier is the highest top on the lowest chain of hops found that takes the guest from its lowest site to a site at least 10 Å away, and counts from the lowest site. The search, in r²SCAN, pulled the guest from the low sites in many directions, ran elastic bands between some of them, converged the saddles that mattered, and relaxed to both sides of each. The other methods were run only at the first site and r²SCAN's one or two highest tops, so they can miss their own highest. It's that atom's own barrier, with no field and no other defect. The charge is the whole cell's, and the barrier has no correction for its images. The film's strain energy is that of its atoms as they stand, with the guest taken away, over the untouched film. Its lasting change compares the last site with the first, each emptied and relaxed. Two of the film's atoms count as bonded up to 0.33 Å over their covalent radii's sum, unless both are Si, Ge, B or P and they share two or more N, O or C neighbours. A bond is listed as broken or made only if their distance also changes by over 0.5 Å, and a metal's contacts with metals, Si or Ge aren't listed.", "this_charge's_mean_energy_over_the_stablest_at_mid-gap_eV": {"r²SCAN": 0.0, "HSE06": 0.0}, "mean_barrier_eV": {"r²SCAN": 2.84, "r²SCAN+rVV10": 2.85, "PBEsol": 2.43, "HSE06": 2.73, "DD-PBE0": 2.75}, "methods_spread_percent_of_r²SCAN's": 15, "methods_agree_on_the_cells'_order": true, "rates": {"about": "log₁₀ of the rate a second of such a move, from each method's mean barrier, with an assumed prefactor of 10¹³ a second, no field, and the film and the charge unchanged. An error of 0.2 eV is 1.5 powers of ten at 400 °C.", "100 °C": {"r²SCAN": -25.4, "r²SCAN+rVV10": -25.5, "PBEsol": -19.8, "HSE06": -23.9, "DD-PBE0": -24.1, "r²SCAN's_slowest_and_fastest_cells": [-34.4, -16.3]}, "400 °C": {"r²SCAN": -8.3, "r²SCAN+rVV10": -8.3, "PBEsol": -5.2, "HSE06": -7.4, "DD-PBE0": -7.6, "r²SCAN's_slowest_and_fastest_cells": [-13.2, -3.2]}}, "by_cell": {"cell 1": {"search": "3 paths that a learned potential proposed, 135 pulls and 11 bands met 121 sites and 28 converged saddles, in 9,230 force calls, of which the last 5,168 gained little or nothing.", "barrier_eV": {"r²SCAN": 3.51, "r²SCAN+rVV10": 3.53, "PBEsol": 3.06, "HSE06": 3.42, "DD-PBE0": 3.45}, "r²SCAN": {"lowest_site": {"film's_bonds_changed": "none", "neighbours_Å": "O 1.98, O 2.04, La 3.12, La 3.63", "guest's_Bader_charge_e": -0.26, "cell's_moment_μB": 0, "highest_filled_level": {"over_the_film's_valence_edge_eV": 0.94, "share_on_the_guest": 0.58}, "film's_strain_energy_eV": 0.48, "atoms_within_3.6_Å_of_the_guest_xyz": "O 1.77 -0.86 0.22; O -1.82 0.91 0.06; La -1.77 -2.46 0.75; La -1.88 1.11 2.35; La 2.43 0.67 2.09; La -1.11 3.07 -0.84; O 0.30 0.50 3.42; La -3.09 0.01 -1.71; O -1.42 -1.22 -3.00"}, "highest_top": {"distance_from_the_lowest_site_Å": 7.3, "film's_bonds_changed_since_then": {"broken": {"La–O": 6}, "made": {"La–O": 6}}, "neighbours_Å": "O 2.06, O 2.31, O 2.38, La 2.62, La 2.76, La 3.13", "guest's_Bader_charge_e": -0.17, "cell's_moment_μB": 0, "highest_filled_level": {"over_the_film's_valence_edge_eV": 1.27, "share_on_the_guest": 0.53}, "film's_strain_energy_eV": 2.02, "atoms_within_3.6_Å_of_the_guest_xyz": "O 1.37 1.47 0.48; O -2.25 -0.38 -0.34; O -0.36 -2.31 -0.43; La 0.02 0.91 2.46; La -1.10 -0.91 -2.37; La 1.40 -2.46 1.32; O 0.28 0.94 -2.97; La 0.22 2.83 -1.34; La -2.12 -2.20 1.20; O 3.32 -1.33 0.43"}, "hops": [{"top_eV": 1.94, "neighbours_at_the_top_Å": "O 2.02, O 2.31, O 2.51, La 2.88, La 3.56", "next_site_eV": 1.11, "neighbours_there_Å": "O 2.05, O 2.09, La 2.82", "guest_moves_Å": 1.8, "film's_largest_move_Å": 0.7}, {"top_eV": 2.95, "neighbours_at_the_top_Å": "O 2.06, O 2.29, La 2.73, La 2.80", "next_site_eV": 1.01, "neighbours_there_Å": "O 2.05, O 2.08, La 2.87, La 3.09, La 3.12", "guest_moves_Å": 3.5, "film's_largest_move_Å": 0.7, "lesser_sites_passed": 1}, {"top_eV": 2.52, "neighbours_at_the_top_Å": "O 2.10, O 2.34, O 2.46, La 2.78, La 2.95", "next_site_eV": 1.67, "neighbours_there_Å": "O 2.02, O 2.09, La 2.90, La 2.91", "guest_moves_Å": 2.0, "film's_largest_move_Å": 1.3, "lesser_sites_passed": 2}, {"top_eV": 3.51, "neighbours_at_the_top_Å": "O 2.06, O 2.31, O 2.38, La 2.62, La 2.76, La 3.13", "next_site_eV": 2.22, "neighbours_there_Å": "O 2.03, O 2.06, La 2.79, La 2.80, La 2.87", "guest_moves_Å": 3.2, "film's_largest_move_Å": 0.5, "lesser_sites_passed": 1}, {"top_eV": 3.01, "neighbours_at_the_top_Å": "O 2.07, O 2.40, O 2.54, La 2.76, La 2.88, La 2.92, La 3.03", "next_site_eV": 2.03, "neighbours_there_Å": "O 2.02, O 2.13, La 2.73, La 2.94", "guest_moves_Å": 2.4, "film's_largest_move_Å": 1.2, "lesser_sites_passed": 2}, {"top_eV": 3.2, "neighbours_at_the_top_Å": "O 2.04, O 2.43, La 2.68, La 2.70", "next_site_eV": 2.01, "neighbours_there_Å": "O 2.02, O 2.13, La 2.80, La 2.85", "guest_moves_Å": 2.8, "film's_largest_move_Å": 2.2, "lesser_sites_passed": 2}], "film's_bonds_changed_at_the_end": {"broken": {"La–O": 9}, "made": {"La–O": 10}}, "lasting_change_in_the_film_eV": 0.25}}, "cell 3": {"search": "5 paths that a learned potential proposed, 262 pulls and 16 bands met 136 sites and 32 converged saddles, in 12,108 force calls, of which the last 4,019 gained little or nothing.", "barrier_eV": {"r²SCAN": 2.17, "r²SCAN+rVV10": 2.17, "PBEsol": 1.8, "HSE06": 2.04, "DD-PBE0": 2.05}, "r²SCAN": {"lowest_site": {"film's_bonds_changed": {"broken": {"La–O": 1}, "made": {"La–O": 1}}, "neighbours_Å": "O 2.04, O 2.08, La 3.05, La 3.68", "guest's_Bader_charge_e": -0.22, "cell's_moment_μB": 0, "highest_filled_level": {"over_the_film's_valence_edge_eV": 0.82, "share_on_the_guest": 0.61}, "film's_strain_energy_eV": 0.69, "atoms_within_3.6_Å_of_the_guest_xyz": "O 0.83 -1.61 0.96; O -1.09 1.67 -0.59; La 2.56 0.58 -1.56; O -0.68 1.66 2.57; La -1.97 0.30 -2.47; La -0.40 -0.84 3.03; La 0.33 3.12 0.89; La -2.85 1.24 1.11; O -2.51 -0.96 1.92; O -1.68 -2.07 -2.04; O 2.38 2.43 -0.04"}, "highest_top": {"distance_from_the_lowest_site_Å": 3.6, "film's_bonds_changed_since_then": {"broken": {"La–O": 9}, "made": {"La–O": 11}}, "neighbours_Å": "O 1.99, O 2.39, La 2.82, La 3.30", "guest's_Bader_charge_e": -0.26, "cell's_moment_μB": 0, "highest_filled_level": {"over_the_film's_valence_edge_eV": 1.08, "share_on_the_guest": 0.56}, "lowest_empty_level": {"over_the_film's_valence_edge_eV": 3.14, "share_on_the_guest": 0.33}, "film's_strain_energy_eV": 1.71, "atoms_within_3.6_Å_of_the_guest_xyz": "O 1.35 1.45 -0.15; O -1.86 -0.54 -1.39; La -2.65 0.94 0.18; O -0.98 -2.49 1.12; La 2.53 -0.33 -1.67; La -0.89 -2.62 -1.52; La 1.38 -2.69 1.33; La 2.75 0.84 1.70; O -1.78 1.84 2.19; O 1.57 -2.48 -1.75; O 3.16 -1.24 0.54"}, "hops": [{"top_eV": 1.64, "top_is": "the highest point of a pull or a band, as no saddle converged", "neighbours_at_the_top_Å": "O 1.95, La 3.01, La 3.23", "next_site_eV": 0.01, "neighbours_there_Å": "O 2.03, O 2.09, La 3.26, La 3.65", "guest_moves_Å": 0.1, "film's_largest_move_Å": 0.9, "lesser_sites_passed": 3}, {"top_eV": 2.17, "neighbours_at_the_top_Å": "O 1.99, O 2.39, La 2.82, La 3.30", "next_site_eV": 0.45, "neighbours_there_Å": "O 2.04, O 2.04, La 2.86, La 3.66", "guest_moves_Å": 4.3, "film's_largest_move_Å": 1.1, "lesser_sites_passed": 4}, {"top_eV": 2.01, "neighbours_at_the_top_Å": "O 2.02, La 2.87, La 2.90, La 3.02, La 3.14", "next_site_eV": 0.45, "neighbours_there_Å": "O 2.06, O 2.10, La 2.91, La 2.99", "guest_moves_Å": 3.5, "film's_largest_move_Å": 1.2, "lesser_sites_passed": 4}, {"top_eV": 1.68, "neighbours_at_the_top_Å": "O 2.06, La 2.93, La 3.17", "next_site_eV": 0.65, "neighbours_there_Å": "O 2.05, O 2.13, La 2.95, La 3.81", "guest_moves_Å": 1.8, "film's_largest_move_Å": 1.6, "lesser_sites_passed": 1}, {"top_eV": 1.69, "neighbours_at_the_top_Å": "O 2.08, O 2.61, La 2.82", "next_site_eV": 0.51, "neighbours_there_Å": "O 2.08, O 2.10, La 2.93, La 3.02", "guest_moves_Å": 1.2, "film's_largest_move_Å": 1.4}, {"top_eV": 1.92, "neighbours_at_the_top_Å": "O 2.06, O 2.27, La 2.84, La 3.28, La 3.59", "next_site_eV": 1.31, "neighbours_there_Å": "O 2.01, O 2.03, La 2.77, La 3.88", "guest_moves_Å": 1.7, "film's_largest_move_Å": 0.8}], "film's_bonds_changed_at_the_end": {"broken": {"La–O": 3}, "made": {"La–O": 5}}, "lasting_change_in_the_film_eV": 0.0}}}, "run_times": ["further relaxations at one charge, in r²SCAN at the searches' cutoff, in our DFT code, 2 runs (106 atoms): 138 to 139 s each on one H100.", "a stretch of the search for hops, in r²SCAN at the searches' cutoff, in our DFT code, 4 runs (106 atoms): 425 to 972 s each on one H100.", "searches for saddles and their ends with a learned potential, and not DFT, 4 runs (106 atoms): 556 to 602 s each on one shared H100.", "saddles from proposed paths, in r²SCAN at the searches' cutoff, in our DFT code, 2 runs (106 atoms): 133 to 151 s each on one H100.", "bands that could complete a lower chain, in r²SCAN at the searches' cutoff, in our DFT code, 2 runs (106 atoms): 61 to 65 s each on one H100.", "single points in r²SCAN, with the search for lower states, in our DFT code, 7 runs (105 to 106 atoms): 86 to 1,335 s each on 8 vCPUs (AMD EPYC 9755).", "single points in r²SCAN, then r²SCAN+rVV10, then PBEsol, with the search for lower states, in our DFT code, 5 runs (106 atoms): 414 to 622 s each on 8 vCPUs (AMD EPYC 9755).", "single points in HSE06, then DD-PBE0, with the search for lower states, in our DFT code, 5 runs (106 atoms): 39 to 54 s each on one H100.", "relaxations of the film with the guest taken out, in r²SCAN at the searches' cutoff, in our DFT code, 2 runs (105 atoms): 639 to 1,022 s each on 4 vCPUs (AMD EPYC 9755)."]}